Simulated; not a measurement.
{"material": "amorphous La₂Si₂O₇", "defect": "interstitial Cl", "method": "These results are calculated by density functional theory, in the hybrid HSE06 unless a key names another functional. The film is modelled by 6 periodic cells, with no surface, which were chosen from 8 for a low energy, a wide gap and few dangling bonds. First the learned potential PET-MAD-S 1.6 quenched them from the melt at about 70 K/ps, with springs to keep hot anions from pairing. r²SCAN then aged each by keeping whichever of over 100 local disturbances lowered it, and r²SCAN+rVV10 relaxed it to zero stress. Plain r²SCAN then relaxed its atoms once more. Each site is a random hollow of a cell. The film only relaxes about the defect, and isn't melted or annealed with it, so an impurity that was there during growth may be bonded otherwise. The search can move the defect by a bond or more, and to another place at each charge. Our plane-wave PAW DFT code relaxed each charge at fixed volume and spin, first in r²SCAN (500 eV) from distorted starts and from the neighbouring charges' structures, and then in HSE06 (450 eV) from the best of those, at Γ. Spin–orbit coupling and zero-point motion are left out. Charged cells have Kumagai and Oba's correction, and vertical levels that of Gake et al., both in our own code, with the film's dielectric constants from perturbation theory in r²SCAN, at Γ in one to three of its cells.", "known_error": "In our tests, mostly on vacancies, H and main-group guests in oxides and nitrides, a site's thermodynamic level in HSE06 moved by 0.05 eV in VASP at the same structures (root mean square), by 0.2 in a cell four times as large, and by 0.2 with 60% more starts, which moved a mean of six sites by 0.1. Most hardly moved, and a few by 1 eV or more. Those starts moved HSE06's vertical levels by 0.4 eV, and formation energies in both HSE06 and r²SCAN by 0.2, apart from two sites in Si₃N₄. Where we compared them, HSE06's gaps of such cells lay from about 1.5 eV under measured ones (SiO₂ and AlN) to about 1 over (Nb₂O₅), so whether a level near an edge is in a real film's gap isn't settled.", "check_against_measurements": "In HSE06, eleven vertical levels in amorphous oxides were 0.9 eV from measured absorption, photoemission and detrapping energies (root mean square), which misses our bar of 0.6, though an absorption also has the attraction that these leave out. The error in a change was 1.2 eV, against 2.1 for predicting none. HSE06's thermodynamic levels in two silicate glasses failed against redox potentials in melts: under 80% of pairs were in order, and changes were worse than predicting none. A melt compensates each charge and these cells don't, and the errors follow the defect's charge, by about 1 eV for each unit.", "definitions": "A level is the Fermi level at which two relaxed charges are equal in energy, whatever barrier lies between them. A vertical level keeps the atoms of its first charge, and has no attraction between electron and hole. Each method's edges are its own highest filled and lowest empty levels of the same cell with nothing added. They can be tail states, and they and the film's own traps can lie on the miscoordinated atoms that a fast quench leaves. U is the level at which a charge gains an electron less that at which it loses one. It is given only at sites where every carrier is on or beside the defect, so its mean needn't be the difference of the mean levels. A carrier counts as spread if under about half of it lies in a sphere of 15 atoms' volume. So small a cell can't hold a shallow, hydrogen-like state. A state with no unpaired electron is spin-restricted. Each method has its own state of each charge, which is the lowest that it found, except that one with a spread carrier has to be 0.7 eV lower to count, and one with a carrier trapped elsewhere 0.5 eV. Charges that weren't tried can be lower, as the film itself can trap further carriers. A bond is any contact within 0.45 Å of the covalent radii's sum that no third atom bridges at over 80°. Formation energies have the Fermi level at the method's own valence edge, and exchange atoms with Cl₂ molecules. They leave out what the glass itself gained, where undoing the defect shows a gain. An atom's spin or share is that in its Voronoi cell.", "charges_tried": ["+1", "0", "−1"], "site": "2 of 6", "place_angstrom": [11.2, 10.26, 8.6], "the_host_cells_atoms_by_number_of_bonds_in_r2scan": {"La": {"6": 3, "7": 6, "8": 11}, "O": {"2": 3, "3": 46, "4": 21}, "Si": {"4": 20}}, "structure_before_relaxing_made_from_the_r2scan_host": {"lattice_angstrom": [[11.827, -0.189, -0.436], [-0.199, 11.083, 0.387], [-0.418, 0.364, 11.994]], "positions_angstrom": {"La1": [1.03, 6.84, 3.81], "La2": [10.43, 5.67, 6.01], "La3": [8.43, 5.66, 9.57], "La4": [3.99, 1.27, 1.88], "La5": [2.91, 9.39, 6.31], "La6": [5.82, 4.3, 0.14], "La7": [7.05, 10.59, 5.03], "La8": [8.84, 6.11, 2.24], "La9": [1.8, 6.75, 9.69], "La10": [2.69, 10.22, 9.88], "La11": [7.77, 9.98, 1.3], "La12": [11.55, 1.12, 1.29], "La13": [2.99, 3.25, 8.86], "La14": [9.23, 2.0, 6.92], "La15": [5.1, 6.84, 8.0], "La16": [2.03, 3.06, 4.61], "La17": [10.99, 10.38, 5.57], "La18": [5.8, 3.87, 4.61], "La19": [10.89, 8.59, 11.68], "La20": [8.29, 9.49, 8.28], "O21": [2.77, 7.09, 5.68], "O22": [8.95, 10.99, 6.29], "O23": [1.11, 5.15, 5.8], "O24": [4.07, 0.0, 7.26], "O25": [2.17, 2.31, 6.85], "O26": [2.13, 4.99, 2.81], "O27": [11.23, 2.18, 9.66], "O28": [1.05, 8.43, 1.99], "O29": [6.11, 4.75, 8.75], "O30": [0.45, 8.97, 9.79], "O31": [10.27, 4.05, 8.0], "O32": [6.45, 2.63, 1.75], "O33": [5.21, 0.39, 9.42], "O34": [1.73, 1.18, 9.04], "O35": [5.89, 10.26, 2.7], "O36": [4.79, 6.58, 1.01], "O37": [1.58, 9.41, 4.34], "O38": [9.56, 0.3, 8.83], "O39": [3.09, 4.09, 12.76], "O40": [-0.1, 6.92, 8.24], "O41": [9.83, 8.36, 1.66], "O42": [7.16, 8.4, 6.33], "O43": [2.78, 8.4, 11.36], "O44": [4.95, 7.71, 3.37], "O45": [5.21, 2.36, 7.78], "O46": [7.23, 3.42, 6.64], "O47": [10.95, 10.37, 3.06], "O48": [11.35, 2.41, 3.29], "O49": [6.78, 0.2, 7.2], "O50": [1.0, 4.36, 9.55], "O51": [6.89, 7.72, 9.32], "O52": [4.47, 0.16, -0.29], "O53": [9.88, 7.75, 9.54], "O54": [4.22, 6.35, 10.51], "O55": [8.41, 6.4, 4.69], "O56": [9.17, 1.73, 11.07], "O57": [7.08, 7.73, 1.85], "O58": [10.85, 7.92, 4.13], "O59": [8.65, 9.45, 3.68], "O60": [6.31, 5.38, 2.65], "O61": [6.08, 6.04, 5.99], "O62": [8.91, 3.49, 2.67], "O63": [4.16, 2.32, 3.9], "O64": [11.52, 1.29, 6.61], "O65": [6.67, 1.3, 11.32], "O66": [3.29, 8.36, 8.47], "O67": [7.57, 3.89, 11.29], "O68": [4.69, 9.82, 4.89], "O69": [1.9, 2.44, 2.27], "O70": [10.53, 5.81, 0.51], "O71": [3.0, 5.49, 7.84], "O72": [7.98, 9.22, 11.2], "O73": [10.54, 4.64, 10.42], "O74": [7.57, 2.56, 9.08], "O75": [4.69, 2.82, 10.55], "O76": [8.45, 6.34, 7.27], "O77": [5.42, 8.64, 11.3], "O78": [10.81, 5.09, 3.42], "O79": [3.41, 9.66, 2.52], "O80": [0.43, 6.75, 11.61], "O81": [10.78, 11.03, 11.55], "O82": [7.37, 1.86, 4.06], "O83": [1.22, 10.73, 7.26], "O84": [10.42, 8.93, 7.3], "O85": [7.2, 6.57, 11.58], "O86": [9.87, 3.5, 5.2], "O87": [1.48, 11.13, 2.13], "O88": [0.69, 4.02, 0.8], "O89": [3.65, 4.54, 5.53], "O90": [8.69, 1.0, 1.83], "Si91": [10.1, 8.98, 3.14], "Si92": [1.76, 9.68, 2.75], "Si93": [4.15, 7.63, 11.54], "Si94": [7.51, 6.82, 5.98], "Si95": [6.5, 3.36, 8.05], "Si96": [2.63, 5.58, 6.24], "Si97": [6.91, 8.04, 10.94], "Si98": [-0.56, 5.61, 12.13], "Si99": [1.21, 1.16, 7.49], "Si100": [10.27, 0.93, 10.11], "Si101": [11.28, 3.74, 9.22], "Si102": [10.29, 3.56, 3.65], "Si103": [7.83, 2.18, 2.52], "Si104": [4.75, 9.32, 3.36], "Si105": [7.74, 2.42, 10.74], "Si106": [2.14, 3.92, 1.61], "Si107": [5.8, 6.87, 2.28], "Si108": [11.1, 8.06, 8.48], "Si109": [5.38, 0.68, 7.8], "Si110": [5.1, 1.28, 10.8], "Cl111": [11.2, 10.26, 8.6]}}, "gap_in_hse06_ev": 5.89, "gap_in_r2scan_ev": 4.62, "levels": [{"charges": "+1/0", "above_valence_edge_in_hse06_ev": 1.13, "below_conduction_edge_in_hse06_ev": 4.76, "above_valence_edge_in_r2scan_ev": 0.05}, {"charges": "0/−1", "above_valence_edge_in_hse06_ev": 0.69, "below_conduction_edge_in_hse06_ev": 5.2, "above_valence_edge_in_r2scan_ev": -0.08}, {"charges": "+1/−1", "above_valence_edge_in_hse06_ev": 0.91, "below_conduction_edge_in_hse06_ev": 4.98, "above_valence_edge_in_r2scan_ev": -0.02}], "vertical_levels": [{"from_charge": "+1", "to_charge": "0", "above_valence_edge_in_hse06_ev": 4.69, "below_conduction_edge_in_hse06_ev": 1.21}, {"from_charge": "0", "to_charge": "−1", "above_valence_edge_in_hse06_ev": 2.91, "below_conduction_edge_in_hse06_ev": 2.99}], "u_by_charge_in_hse06_ev": {"0": -0.44}, "gained_by_the_glass_itself_in_hse06_ev": 0.04, "gained_by_the_glass_itself_in_r2scan_ev": 0.11, "states_in_hse06": [{"charge": "+1", "unpaired_electrons": 0, "carriers": "on or beside the defect", "lowest_of_the_charges_tried_at_fermi_levels": "below 0.91 eV", "formation_energy_in_hse06_ev": -0.14, "formation_energy_in_r2scan_ev": 0.53, "correction_included_in_hse06_ev": 0.21, "bonds_of_the_added_Cl": "O at 1.68, La at 3.06 Å", "new_bonds_between_anions": ["O52–Cl111 at 1.68 Å"], "other_minima": [{"uncorrected_energy_over_this_in_hse06_ev": 0.0, "unpaired_electrons": 2, "carriers": "some trapped elsewhere in the film"}, {"uncorrected_energy_over_this_in_hse06_ev": 0.22, "unpaired_electrons": 2, "carriers": "some trapped elsewhere in the film"}], "unpaired_electrons_tried_in_either_method": [0, 2], "starts": {"HSE06": 3, "r²SCAN": 29}, "largest_force_ev_per_angstrom": 0.03, "relaxed_positions_of_atoms_that_moved_over_0.15_angstrom": {"La1": [1.01, 6.79, 3.25], "La2": [10.63, 5.96, 5.76], "La3": [8.81, 5.75, 9.53], "La4": [4.54, 1.38, 2.33], "La5": [2.81, 9.32, 6.19], "La9": [1.64, 6.65, 9.77], "La10": [2.49, 10.07, 9.7], "La12": [11.64, 1.12, 1.43], "La13": [2.97, 3.28, 8.67], "La14": [9.3, 2.18, 7.19], "La16": [1.95, 3.29, 4.54], "La17": [10.73, 10.72, 5.5], "La18": [5.75, 4.08, 4.74], "La19": [10.67, 8.6, 11.63], "O21": [3.51, 7.12, 6.05], "O22": [8.74, 11.28, 6.39], "O23": [1.29, 5.66, 5.55], "O24": [3.9, -0.19, 7.27], "O25": [2.01, 2.43, 6.69], "O26": [2.64, 5.08, 2.99], "O27": [11.55, 1.82, 10.21], "O28": [1.01, 8.78, 1.67], "O29": [5.69, 4.55, 8.56], "O31": [10.22, 3.8, 8.95], "O32": [6.6, 2.63, 1.55], "O33": [5.0, 0.31, 9.48], "O34": [1.76, 1.14, 8.81], "O37": [1.8, 8.89, 4.09], "O38": [9.69, 0.3, 8.94], "O39": [3.48, 3.92, 13.07], "O42": [7.34, 8.37, 6.35], "O45": [5.1, 2.14, 7.7], "O46": [7.14, 3.29, 6.59], "O47": [11.11, 10.23, 3.12], "O48": [11.2, 2.15, 3.58], "O49": [6.56, -0.12, 7.27], "O50": [1.06, 4.17, 9.91], "O52": [4.56, 0.31, -0.1], "O53": [9.75, 7.99, 9.36], "O58": [10.86, 7.66, 3.94], "O59": [8.81, 9.48, 3.86], "O61": [6.22, 6.03, 6.09], "O62": [8.82, 3.38, 2.98], "O63": [4.06, 2.55, 4.02], "O64": [11.43, 1.36, 6.71], "O66": [3.03, 8.28, 8.48], "O67": [7.57, 3.96, 11.07], "O68": [4.55, 10.0, 4.7], "O69": [1.52, 2.97, 2.07], "O70": [11.19, 5.95, 1.02], "O71": [2.69, 5.51, 7.92], "O73": [11.02, 3.96, 11.49], "O74": [7.39, 2.44, 9.0], "O76": [8.66, 6.22, 7.23], "O78": [10.88, 4.87, 3.45], "O79": [3.47, 9.68, 2.26], "O80": [-0.54, 6.51, 10.97], "O81": [10.42, 10.91, 11.91], "O82": [6.93, 1.66, 3.84], "O83": [1.1, 10.86, 6.9], "O84": [10.43, 9.08, 7.17], "O85": [7.49, 6.61, 11.58], "O86": [9.96, 3.63, 5.45], "O87": [1.66, 11.34, 2.77], "O88": [1.74, 5.21, 0.59], "O89": [3.66, 4.51, 5.79], "Si95": [6.33, 3.23, 7.96], "Si96": [2.74, 5.74, 6.28], "Si98": [-0.3, 5.65, 12.3], "Si99": [1.16, 1.19, 7.32], "Si100": [10.24, 0.83, 10.32], "Si101": [11.45, 3.43, 9.94], "Si102": [10.24, 3.43, 3.87], "Si106": [2.52, 4.17, 1.64], "Si108": [11.05, 8.2, 8.36], "Si109": [5.21, 0.49, 7.82], "Cl111": [14.17, 11.95, 11.51]}}, {"charge": "0", "unpaired_electrons": 1, "carriers": "on or beside the defect", "formation_energy_in_hse06_ev": 0.99, "formation_energy_in_r2scan_ev": 0.57, "bonds_of_the_added_Cl": "La at 2.95, La at 3.02, La at 3.19 Å", "atoms_with_most_spin": [{"atom": "O52", "spin": 0.51, "from_the_added_atom_angstrom": 2.3, "bonds": "Si at 1.62, La at 2.51 Å"}, {"atom": "Cl111", "spin": 0.45}], "other_minima": [{"uncorrected_energy_over_this_in_hse06_ev": -0.18, "unpaired_electrons": 1, "carriers": "some trapped elsewhere in the film"}], "unpaired_electrons_tried_in_either_method": [1], "starts": {"HSE06": 3, "r²SCAN": 27}, "largest_force_ev_per_angstrom": 0.035, "relaxed_positions_of_atoms_that_moved_over_0.15_angstrom": {"La1": [0.96, 6.74, 3.29], "La2": [10.59, 5.96, 5.76], "La3": [8.56, 5.74, 9.45], "La4": [4.04, 1.35, 2.03], "La6": [5.97, 4.29, 0.08], "La13": [2.83, 3.15, 8.95], "La14": [9.28, 2.16, 7.12], "La17": [10.73, 10.73, 5.42], "La19": [10.67, 8.63, 11.59], "O21": [3.44, 7.11, 6.12], "O22": [8.75, 11.24, 6.39], "O23": [1.28, 5.59, 5.62], "O24": [3.92, -0.07, 7.3], "O25": [1.96, 2.62, 6.84], "O26": [2.56, 5.02, 3.03], "O27": [11.48, 1.96, 9.88], "O28": [0.99, 8.73, 1.74], "O31": [10.14, 4.0, 8.83], "O32": [6.57, 2.62, 1.64], "O33": [5.05, 0.39, 9.49], "O34": [1.72, 0.98, 8.7], "O37": [1.72, 8.87, 4.18], "O39": [3.46, 4.02, 13.02], "O40": [-0.13, 7.08, 8.12], "O41": [9.7, 8.44, 1.61], "O43": [2.71, 8.24, 11.38], "O47": [11.07, 10.25, 3.04], "O48": [11.24, 2.2, 3.51], "O49": [6.58, 0.06, 7.25], "O50": [0.99, 4.31, 9.86], "O52": [4.82, 0.16, -0.03], "O53": [9.76, 8.02, 9.32], "O58": [10.78, 7.67, 3.85], "O59": [8.77, 9.53, 3.81], "O62": [8.91, 3.45, 2.83], "O66": [3.1, 8.35, 8.54], "O67": [7.67, 3.94, 11.15], "O69": [1.66, 2.83, 2.03], "O70": [11.1, 5.97, 0.98], "O71": [2.84, 5.37, 7.93], "O73": [10.96, 4.04, 11.39], "O76": [8.63, 6.3, 7.17], "O78": [10.92, 4.92, 3.44], "O80": [-0.42, 6.65, 10.98], "O81": [10.65, 10.98, 11.75], "O82": [7.23, 1.78, 3.98], "O83": [1.18, 11.14, 6.52], "O84": [10.49, 9.13, 7.13], "O85": [7.39, 6.64, 11.52], "O86": [9.93, 3.64, 5.38], "O87": [1.61, 11.29, 2.8], "O88": [1.66, 5.2, 0.66], "Si96": [2.76, 5.67, 6.29], "Si98": [-0.34, 5.72, 12.27], "Si99": [1.16, 1.26, 7.22], "Si101": [11.35, 3.58, 9.82], "Si102": [10.27, 3.47, 3.8], "Si106": [2.5, 4.18, 1.65], "Si108": [11.07, 8.24, 8.34], "Si109": [5.22, 0.63, 7.84], "Cl111": [13.87, 12.16, 11.41]}}, {"charge": "−1", "unpaired_electrons": 0, "lowest_of_the_charges_tried_at_fermi_levels": "above 0.91 eV", "formation_energy_in_hse06_ev": 1.68, "formation_energy_in_r2scan_ev": 0.49, "correction_included_in_hse06_ev": -0.04, "bonds_of_the_added_Cl": "La at 2.86, La at 3.02, La at 3.07, La at 3.50 Å", "unpaired_electrons_tried_in_either_method": [0], "starts": {"HSE06": 1, "r²SCAN": 15}, "largest_force_ev_per_angstrom": 0.01, "relaxed_positions_of_atoms_that_moved_over_0.15_angstrom": {"La1": [0.95, 6.7, 3.29], "La2": [10.58, 5.94, 5.76], "La3": [8.5, 5.76, 9.44], "La5": [2.71, 9.35, 6.38], "La7": [6.91, 10.59, 5.17], "La10": [2.56, 10.18, 9.99], "La11": [7.5, 10.06, 1.25], "La13": [2.82, 3.09, 9.09], "La14": [9.29, 2.21, 7.1], "La17": [10.68, 10.79, 5.4], "La19": [10.63, 8.7, 11.6], "O21": [3.36, 7.08, 6.15], "O22": [8.72, 11.29, 6.43], "O23": [1.24, 5.53, 5.65], "O24": [3.89, -0.05, 7.38], "O25": [1.97, 2.68, 6.92], "O26": [2.57, 4.96, 3.11], "O27": [11.43, 2.08, 9.66], "O28": [0.99, 8.74, 1.76], "O30": [0.4, 9.12, 9.72], "O31": [10.2, 4.19, 8.72], "O32": [6.56, 2.62, 1.64], "O33": [4.99, 0.36, 9.6], "O34": [1.68, 0.95, 8.69], "O35": [5.93, 10.11, 3.0], "O37": [1.67, 8.83, 4.24], "O39": [3.42, 4.04, 13.03], "O40": [-0.11, 7.14, 8.07], "O41": [9.59, 8.55, 1.59], "O43": [2.71, 8.25, 11.4], "O45": [5.13, 2.29, 7.95], "O46": [7.07, 3.29, 6.56], "O47": [11.08, 10.24, 3.04], "O48": [11.21, 2.16, 3.5], "O49": [6.56, 0.04, 7.37], "O50": [1.02, 4.4, 9.87], "O52": [5.35, 0.04, 0.23], "O53": [9.77, 8.02, 9.31], "O56": [9.34, 1.96, 11.0], "O58": [10.72, 7.63, 3.74], "O59": [8.82, 9.57, 3.96], "O64": [11.4, 1.4, 6.64], "O65": [6.95, 1.31, 11.06], "O66": [3.11, 8.39, 8.57], "O67": [7.67, 4.0, 11.16], "O68": [4.52, 9.7, 5.02], "O69": [1.61, 2.82, 2.06], "O70": [11.02, 6.03, 0.94], "O71": [2.88, 5.33, 7.95], "O72": [7.88, 9.32, 11.11], "O73": [10.94, 4.17, 11.29], "O75": [4.75, 2.75, 10.75], "O76": [8.62, 6.28, 7.16], "O78": [10.91, 4.91, 3.41], "O80": [-0.29, 6.8, 11.03], "O82": [7.24, 1.78, 3.98], "O83": [1.19, 11.26, 6.44], "O84": [10.48, 9.2, 7.14], "O85": [7.4, 6.67, 11.54], "O86": [9.9, 3.65, 5.33], "O87": [1.63, 11.27, 2.85], "O88": [1.6, 5.23, 0.81], "Si98": [-0.34, 5.8, 12.26], "Si99": [1.16, 1.31, 7.21], "Si101": [11.35, 3.7, 9.73], "Si102": [10.27, 3.46, 3.76], "Si104": [4.67, 9.22, 3.49], "Si105": [7.9, 2.53, 10.6], "Si106": [2.47, 4.16, 1.71], "Si108": [11.07, 8.28, 8.33], "Si109": [5.2, 0.61, 7.96], "Si110": [5.31, 1.26, 10.95], "Cl111": [13.69, 12.24, 11.45]}}]}